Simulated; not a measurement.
{"formula": "SrZn2As2", "space_group": "P-3m1", "property": "electronic permittivity and Born charges", "method": {"name": "HSE06 perturbation theory, with the ions held, on the structure from r²SCAN", "program": "dft", "known_error": "In our tests of HSE06 on 19 crystals without moments, the electronic permittivity was typically 2% from the measured one, and at worst 35% too low."}, "notes": ["The indices and the reflectance, at normal incidence, hold well below the gap and above the vibrations, and the polarisability is by Clausius and Mossotti's relation. A single permittivity is a mean over directions, and the single index and the reflectance follow from the mean electronic permittivity. The principal indices are listed lowest first, and the birefringence is their spread.", "Tensors have x along a and y in the plane of a and b, and a Born tensor is that of the atom at its site's listed position, with a row for each direction of the field.", "The structure's stability wasn't tested in HSE06."], "caution": "Some of these results are doubtful; see the notes after them.", "values": {"electronic_permittivity": 10.1, "refractive_index": 3.18, "principal_refractive_indices": [3.098, 3.218, 3.218], "birefringence": 0.12, "reflectance_below_the_gap": 0.272, "electronic_polarisability_Å3_per_formula_unit": 20.1, "electronic_permittivity_tensor": [[10.4, 0, 0], [0, 10.4, 0], [0, 0, 9.6]], "born_charges_e": [{"site": "Sr", "mean": 2.62, "tensor": [[2.14, 0, 0], [0, 2.14, 0], [0, 0, 3.56]]}, {"site": "Zn", "mean": 1.89, "tensor": [[2.06, 0, 0], [0, 2.06, 0], [0, 0, 1.53]]}, {"site": "As", "mean": -3.19, "tensor": [[-3.13, 0, 0], [0, -3.13, 0], [0, 0, -3.32]]}]}, "structure": {"cell": {"a": 4.214, "c": 7.271}, "sites": [["Sr", "1a", 0, 0, 0], ["Zn", "2d", "1/3", "2/3", 0.3713], ["As", "2d", "1/3", "2/3", 0.7278]], "relaxed_in": "r²SCAN", "starting_structure": "a calculated one from the Materials Project"}, "ground_state": {"method": "r²SCAN", "program": "dft", "energy_above_hull_meV_per_atom": 0, "magnetic_order": "none"}, "notes_on_the_results": {"notes": ["Where the gap without exact exchange is narrow or closed, as it is here, HSE06's electronic permittivity can be far off.", "The remaining notes are on the crystal's structure and ground state.", "Learned potentials relaxed some other structures of this formula and put them higher, and DFT didn't calculate them, so one may still be lower.", "At its size, the gap in r²SCAN is typically 20 to 40% too narrow, by our tests, and can be under half the real one."]}, "run_times": {"this_property": ["HSE06 single point (5 atoms, 75 k-points): 9 s on 16 vCPUs (AMD EPYC).", "HSE06 DFPT permittivity and Born charges with their ground state (5 atoms, 75 k-points, 1,568-point k-mesh for the field's response in a reduced basis, 18-point k-mesh for the exact exchange in that response): 12 min on 16 vCPUs (AMD EPYC).", "Together these used 3.2 vCPU-hours."]}}